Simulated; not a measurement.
{"material": "A monolayer of NbOCl₂, of NbOI₂'s type, at +2% strain along y (with x held)", "series": ["A monolayer of NbOCl₂: the strain along y (with x held) changes"], "method": "Plane-wave PAW DFT in VASP, with static nuclei and a dipole correction, for a free-standing layer. It's relaxed in r²SCAN+rVV10 at 700 eV and 8×6 k-points, and everything is relaxed again in each of r²SCAN, PBEsol and LDA. The strain is from each method's own relaxed lattice (positive is tensile), and is held. No larger cell was tried, so an antipolar or other form could lie lower. HSE06 gives single points on the r²SCAN+rVV10 structures, at 450 eV and 6×4 k-points. Levels are generalised Kohn–Sham ones, on the mesh and the lines of symmetry, or for HSE06 on its mesh and at the main method's edges and valleys. Spin–orbit coupling is left out unless it's named, and starts with spin were tried in r²SCAN+rVV10. The layer's type of structure is assumed, and it may never have been made in that form. The polar form is tested by shaking it and relaxing it again without symmetry, in one cell. A reversal is the same in every cell, on the polar form's lattice. Its path is a climbing-image elastic band without symmetry, by way of the lowest of several forms that lie midway between the polarities. Any other of those that lies under that band's top gets a band too, and the lowest top, to within 1%, is the barrier. It's tested for a lower way beside it, by its curvatures or, if it's a midway form, by a shake. HSE06's barrier is only the highest of its energies at the summits and wells of r²SCAN+rVV10's path, and not its own saddle's. Real layers switch by nuclei and moving walls, so the barrier gives no coercive field or Curie temperature. The FFT grids are set by hand, so that compared runs share them, and VASP warns wherever one is under its accurate size.", "definitions": "The layer has metal–oxygen chains along x, which halogens bridge along y, in a rectangular cell of 8 atoms. Its polar shift is the metals' along x, from midway between their oxygens. The pairing is the difference between the long and short metal–metal distances along y. The polarisation is the dipole per area, from Berry phases on the straight way from no shift, and the effective charge is a metal's share of that dipole over the shift. The barrier is the top of the path over the polar form, with that form's lattice held.", "known_errors": ["Against measurements, r²SCAN+rVV10's mean absolute error, as a share of their mean, is 0.4% for lattice constants (16 values; 8% in changes between like cases, with 15 of 16 the right way; mark met); 21% for polar displacements in the types of NbOI₂ and CuInP₂S₆ (8 values, mostly too low; 33% in changes between like cases, with 5 of 5 the right way; mark missed); 5% for the metals' pairing in NbOI₂'s type (3 values, mostly too high; 16% in changes between like cases, with 3 of 3 the right way; mark met); and it's right on whether one cell is polar, antipolar or centred for 17 of 17 compounds (mark met). The marks are our own, and were set beforehand. Nearly all those measurements are of bulk crystals, and some at room temperature. They don't include the lattices of SnS, SnSe, GeS or GeSe, on which the methods differ far more.", "Polarisations and barriers weren't checked against measurements. In an early sample of these monolayers, r²SCAN+rVV10's barriers differ from the RPA's by 4.6% (4 cases, mostly above, and 8% at worst). A barrier depends steeply on the lattice. Repeats with other shakes and four times the search found no lower form, and moved the relaxed barriers by up to 0.2 meV a cell in SnS, GeSe and In₂Se₃, and 2.5 meV (0.9%) in CuInP₂S₆.", "In an early sample, Quantum ESPRESSO differs from VASP by 0.1% (2 cases, mostly below, and 0.8% at worst) in the polarisation, and 3.0% (2 cases, and 47% at worst) in the barrier. Each such percentage is the sum of the differences' sizes over the sum of the values'. A later case can differ by more than the sample's worst.", "Band edges and gaps weren't checked against measurements. These methods' gaps, HSE06's included, are usually under a free layer's quasiparticle gap."], "verdict": {"r²SCAN+rVV10": "The polar form is a local minimum.", "r²SCAN": "The polar form is a local minimum.", "PBEsol": "The polar form is a local minimum.", "LDA": "The polar form is a local minimum.", "methods_agree_on_whether_it_has_a_stable_polar_form": "yes"}, "form_relaxed_from_a_polar_start": {"r²SCAN+rVV10": {"lattice_A": [3.866, 6.814], "thickness_A": 3.88, "polar_shift_A": 0.116, "pairing_A": 0.883}, "r²SCAN": {"lattice_A": [3.881, 6.847], "thickness_A": 3.88, "polar_shift_A": 0.131, "pairing_A": 0.893}, "PBEsol": {"lattice_A": [3.868, 6.783], "thickness_A": 3.84, "polar_shift_A": 0.114, "pairing_A": 0.854}, "LDA": {"lattice_A": [3.821, 6.722], "thickness_A": 3.83, "polar_shift_A": 0.056, "pairing_A": 0.836}, "r²SCAN+rVV10_bonds_A": ["Nb: 1 O at 1.82, 1 O at 2.05, 2 Cl at 2.45, 2 Cl at 2.54"], "tension_along_x_and_y_N_per_m": {"r²SCAN+rVV10": [0.11, 1.42], "r²SCAN": [0.12, 1.42], "PBEsol": [0.12, 1.3], "LDA": [0.12, 1.31]}, "polarisation_pC_per_m": {"r²SCAN+rVV10": 139.0, "r²SCAN": 153.0, "PBEsol": 141.0, "LDA": 75.0, "HSE06": 136.0}, "effective_charge_e": {"r²SCAN+rVV10": 9.8, "r²SCAN": 9.7, "PBEsol": 10.1, "LDA": 10.7, "HSE06": 9.6}, "gap_eV": {"r²SCAN+rVV10": 1.024, "r²SCAN": 1.047, "PBEsol": 0.744, "PBEsol with spin–orbit coupling": 0.742, "LDA": 0.631, "HSE06": 1.779}, "valence_and_conduction_edges_against_the_vacuum_above_eV": {"r²SCAN+rVV10": [-6.232, -5.208], "r²SCAN": [-6.211, -5.164], "PBEsol": [-5.918, -5.173], "PBEsol with spin–orbit coupling": [-5.917, -5.175], "LDA": [-6.122, -5.491], "HSE06": [-6.703, -4.924]}, "their_places": {"r²SCAN+rVV10": ["X", "Y"], "PBEsol with spin–orbit coupling": ["X", "Y"], "HSE06": ["X", "Y"]}}, "other_forms'_energies_on_that_lattice_meV_per_cell": {"with no polar shift": {"r²SCAN+rVV10": 34.6, "r²SCAN": 53.54, "PBEsol": 32.25, "LDA": 2.33, "HSE06": 73.29}, "with the cell's two metals shifted opposite ways": {"r²SCAN+rVV10": 7.16, "r²SCAN": 8.3, "PBEsol": 6.69, "LDA": 1.78}}, "reversal_with_the_lattice_held": {"barrier_meV_per_cell": {"r²SCAN+rVV10": 18.91, "r²SCAN": 28.38, "PBEsol": 17.63, "LDA": 1.82, "HSE06": 38.77}, "methods_agree_that_the_top_is_above_the_polar_form": "yes", "route": {"r²SCAN+rVV10": "By the form with the cell's two metals shifted opposite ways, with a top on each side of that.", "r²SCAN": "By the form with the cell's two metals shifted opposite ways, with a top on each side of that.", "PBEsol": "By the form with the cell's two metals shifted opposite ways, with a top on each side of that.", "LDA": "By the form with the cell's two metals shifted opposite ways, which is its top to within 0.5 meV."}, "r²SCAN+rVV10_path": {"note": "The second half is the first one's image.", "distance_over_all_atoms_A": [0.0, 0.05, 0.08, 0.14, 0.21, 0.25], "energy_meV_per_cell": [0.0, 3.3, 11.2, 18.9, 9.7, 7.2], "polar_shift_A": [0.12, 0.1, 0.09, 0.05, 0.01, 0.0], "bonds_at_the_top_A": ["Nb: 1 O at 1.82, 1 O at 2.05, 1 Cl at 2.44, 1 Cl at 2.45, 2 Cl at 2.54", "Nb: 1 O at 1.92, 1 O at 1.94, 1 Cl at 2.44, 1 Cl at 2.45, 2 Cl at 2.54"], "largest_force_left_at_the_top_eV_per_A": 0.017}}, "r²SCAN+rVV10_structure_relaxed_from_a_polar_start": {"cell_A": [[3.8656, 0.0, 0.0], [0.0, 6.8138, 0.0], [0.0, 0.0, 18.0]], "fractional_positions": {"Nb": "0.0385 0.7824 0.5000; 0.0385 0.2176 0.5000", "O": "0.5085 0.7751 0.5000; 0.5085 0.2249 0.5000", "Cl": "0.0049 0.0000 0.6078; 0.0049 0.0000 0.3922; 0.9990 0.5000 0.5917; 0.9990 0.5000 0.4083"}}, "run_times": ["r²SCAN+rVV10 relaxation in VASP, 4 runs (8 atoms): 391 to 1,496 s each on 16 vCPUs (AMD EPYC).", "r²SCAN+rVV10 single point and bands in VASP (8 atoms): 403 s on 32 vCPUs (Intel Xeon).", "r²SCAN+rVV10 relaxation in VASP, 3 runs (8 atoms): 784 to 1,652 s each on 32 vCPUs (AMD EPYC).", "r²SCAN+rVV10 elastic band in VASP, 3 runs (8 atoms): 1,876 to 3,285 s each on 32 vCPUs (AMD EPYC, Intel Xeon).", "r²SCAN+rVV10 Berry phases in VASP (8 atoms): 1,643 s on 32 vCPUs (Intel Xeon).", "r²SCAN relaxation in VASP, 3 runs (8 atoms): 527 to 1,886 s each on 16 vCPUs (AMD EPYC).", "r²SCAN single point and bands in VASP (8 atoms): 436 s on 32 vCPUs (AMD EPYC).", "r²SCAN relaxation in VASP, 3 runs (8 atoms): 503 to 1,125 s each on 32 vCPUs (AMD EPYC).", "r²SCAN elastic band in VASP, 3 runs (8 atoms): 2,013 to 3,574 s each on 32 vCPUs (AMD EPYC, Intel Xeon).", "r²SCAN Berry phases in VASP (8 atoms): 1,112 s on 32 vCPUs (AMD EPYC).", "PBEsol relaxation in VASP, 6 runs (8 atoms): 306 to 1,215 s each on 16 vCPUs (AMD EPYC, Intel Xeon).", "PBEsol single point and bands in VASP (8 atoms): 587 s on 16 vCPUs (AMD EPYC).", "PBEsol single point and bands with spin–orbit coupling in VASP (8 atoms): 1,295 s on 32 vCPUs (AMD EPYC).", "PBEsol elastic band in VASP, 2 runs (8 atoms): 2,010 to 2,227 s each on 32 vCPUs (AMD EPYC).", "PBEsol Berry phases in VASP (8 atoms): 585 s on 32 vCPUs (Intel Xeon).", "LDA relaxation in VASP, 6 runs (8 atoms): 222 to 1,520 s each on 16 vCPUs (AMD EPYC, Intel Xeon).", "LDA single point and bands in VASP (8 atoms): 471 s on 16 vCPUs (Intel Xeon).", "LDA elastic band in VASP, 2 runs (8 atoms): 1,930 to 2,615 s each on 32 vCPUs (AMD EPYC).", "LDA Berry phases in VASP (8 atoms): 655 s on 32 vCPUs (Intel Xeon).", "HSE06 single point in VASP, 4 runs (8 atoms): 945 to 1,515 s each on 32 vCPUs (AMD EPYC, Intel Xeon).", "r²SCAN+rVV10 single points with spin in VASP (8 atoms): 1,319 s on 32 vCPUs (AMD EPYC).", "r²SCAN+rVV10 single points with spin in VASP (8 atoms): 1,494 s on 16 vCPUs (AMD EPYC).", "HSE06 Berry phases in VASP (8 atoms): 1,533 s on 16 vCPUs (AMD EPYC)."]}